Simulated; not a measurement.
{"formula": "La4SnAs2Se", "space_group": "P2/m", "property": "Mössbauer parameters", "of": {"nucleus": "119Sn"}, "method": {"name": "r²SCAN+rVV10", "program": "dft", "known_error": "In our tests its isomer shifts missed 27 measured ones by 0.12 mm/s on average, and its splittings were typically a quarter off, and too large for tin(II)."}, "notes": ["The parameters are for atoms at rest. Velocities are for the γ ray of 23.87 keV. The splitting has the sign of eQVzz, for the excited level's tabulated quadrupole moment Q of −132 mb (Stone, IAEA, INDC(NDS)-0833, 2021).", "The isomer shift is against CaSnO₃ or SnO₂, from the density at the nucleus by a straight line that is fitted to the measured shifts of 27 sites. How well it ranks similar crystals hasn't been tested.", "Spin–orbit coupling is left out, which can move the gradients at and beside Sn. In our tests it moved some heavy elements' by next to nothing, and Bi's in Bi₂Se₃ by over half."], "structure": {"cell": {"a": 7.662, "b": 4.395, "c": 7.696, "beta": 109.16}, "sites": [["La", "2m", 0.2472, 0, 0.739], ["La", "2n", 0.2579, 0.5, 0.2617], ["Sn", "1a", 0, 0, 0], ["As", "1f", 0, 0.5, 0.5], ["As", "1g", 0.5, 0, 0.5], ["Se", "1e", 0.5, 0.5, 0]], "relaxed_in": "r²SCAN+rVV10", "starting_structure": "a calculated one from the Alexandria database"}, "values": {"sites": {"Sn": {"isomer_shift_mm_per_s": 2.08, "quadrupole_splitting_mm_per_s": -0.55, "Vzz_1e21_V_per_m2": 6.62, "asymmetry": 0.19, "Vzz_axis": "along b"}}}, "ground_state": {"method": "r²SCAN+rVV10", "program": "dft", "energy_above_hull_meV_per_atom": 52, "magnetic_order": "none"}, "notes_on_the_results": {"notes": ["By Löwdin's projections, Sn's valence shell holds 1.40 s and 3.15 p electrons, of which the p orbital along the axis of Vzz holds 1.00 electrons, and the two across it 1.07 each on average. These counts move charge from anions to cations, so they compare only between sites with like neighbours, and to about 0.03 electron. In our tests an imbalance of under 0.2 electron followed the gradient poorly. In a few test crystals an s electron was worth about +3.6 mm/s of shift, and a p electron −0.4."]}, "run_times": {"this_property": ["r²SCAN+rVV10 single point with electric field gradients, 2 runs (8 atoms): 20 s (784 k-points) and 42 s (1,620 k-points) on 16 vCPUs (AMD EPYC).", "r²SCAN+rVV10 single point (8 atoms, 384 k-points): 19 s on 16 vCPUs (AMD EPYC).", "Together these used 22 vCPU-minutes."]}}